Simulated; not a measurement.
{"series": "Guests in place of W at the (211) twin boundary of WSi2 (C11b)", "what_changes": "the guest", "about": "These values are gathered from the members' own records, and the series may have further members that aren't given here. A pair of members is compared in the methods that have both. The methods disagree on it if two put it in opposite orders, each by more than any stated margin, and it's otherwise too close to tell if one is within that margin. Signs are counted likewise. A percentage is null where the mean size is within the margin. Agreement between methods doesn't show that they're right.", "quantities": [{"quantity": "segregation energy, in eV: the guest's lowest form at the boundary less its lowest in the bulk, so negative where it's bound", "methods_and_checks": [{"for": ["Mg in place of W", "Al in place of W", "Si in place of W", "P in place of W", "S in place of W", "Cl in place of W", "Ti in place of W", "Ni in place of W", "Cu in place of W", "Mo in place of W", "Ru in place of W", "Sn in place of W", "Ta in place of W"], "about": "r²SCAN relaxations, from a learned potential's search, with the other methods as single points on those structures, scaled to their own lattices. They're at 0 K, with one guest in a small periodic cell. A guest is kept to its named sort of site, in the bulk too, though it may prefer another. In our tests on 6 cases in conducting compounds, twice the area moved the lowest segregation energy by 0.03 eV on average (3% of the mean size, and at most 0.05 eV), and the change in the work of separation by 0.02 eV on average (2% of the mean size, and at most 0.03 eV). Harder searches on other potentials found a form over 0.05 eV lower, in the bulk or at the boundary, in 1 of 20 random cases, and on the faces in 1 of 20. The wider cells were of NiAl, RuAl and TiN, the searches were in those, ZrN and TaN, and neither had a silicide or an antisite. The perfect crystal's energy, from which a segregation energy counts, is corrected to a cell of 432 sites, by a method's own change there, or else by that of r²SCAN (or RPBE, for RPBE+D4). In MoSi2 and WSi2 a defect's energy can converge slowly with the cell's size. So a weak binding's sign may differ at a lower coverage. Too few measurements could be compared to pass or fail our segregation energies in conducting compounds. Against the only one, a loosely measured free energy in NiAl, r²SCAN bound the guest too strongly, by 438% of the measured size."}, {"for": ["Co in place of W"], "about": "r²SCAN relaxations, from a learned potential's search, with the other methods as single points on those structures, scaled to their own lattices. They're at 0 K, with one guest in a small periodic cell. A guest is kept to its named sort of site, in the bulk too, though it may prefer another. In our tests on 6 cases in conducting compounds, twice the area moved the lowest segregation energy by 0.03 eV on average (3% of the mean size, and at most 0.05 eV), and the change in the work of separation by 0.02 eV on average (2% of the mean size, and at most 0.03 eV). Harder searches on other potentials found a form over 0.05 eV lower, in the bulk or at the boundary, in 1 of 20 random cases, and on the faces in 1 of 20. The wider cells were of NiAl, RuAl and TiN, the searches were in those, ZrN and TaN, and neither had a silicide or an antisite. The perfect crystal's energy, from which a segregation energy counts, is corrected to a cell of 432 sites, by a method's own change there, or else by that of r²SCAN (or RPBE, for RPBE+D4). In MoSi2 and WSi2 a defect's energy can converge slowly with the cell's size. So a weak binding's sign may differ at a lower coverage. Too few measurements could be compared to pass or fail our segregation energies in conducting compounds. Against the only one, a loosely measured free energy in NiAl, r²SCAN bound the guest too strongly, by 438% of the measured size."}], "members": [{"member": "Mg in place of W", "r²SCAN": -1.13, "PBEsol": -1.04, "RPBE": -1.01}, {"member": "Al in place of W", "r²SCAN": -1.3, "PBEsol": -1.28, "RPBE": -1.25}, {"member": "Si in place of W", "r²SCAN": -2.37, "PBEsol": -2.16, "RPBE": -2.13}, {"member": "P in place of W", "r²SCAN": -2.5, "PBEsol": -2.24, "RPBE": -2.15}, {"member": "S in place of W", "r²SCAN": -2.31, "PBEsol": -2.1, "RPBE": -2.04}, {"member": "Cl in place of W", "note": "A form that counts at the boundary moves three or more of the host's atoms by over 0.6 Å in this narrow cell, so its energy may depend on the coverage. ", "r²SCAN": -2.32, "PBEsol": -1.91, "RPBE": -2.05}, {"member": "Ti in place of W", "r²SCAN": -0.43, "PBEsol": -0.33, "RPBE": -0.32}, {"member": "Co in place of W", "r²SCAN": -0.78, "PBEsol": -0.96, "RPBE": -0.85}, {"member": "Ni in place of W", "r²SCAN": -0.87, "PBEsol": -0.78, "RPBE": -0.74}, {"member": "Cu in place of W", "r²SCAN": -0.98, "PBEsol": -0.91, "RPBE": -0.88}, {"member": "Mo in place of W", "r²SCAN": -0.02, "PBEsol": -0.03, "RPBE": -0.03}, {"member": "Ru in place of W", "r²SCAN": -0.74, "PBEsol": -0.72, "RPBE": -0.7}, {"member": "Sn in place of W", "r²SCAN": -2.44, "PBEsol": -2.36, "RPBE": -2.31}, {"member": "Ta in place of W", "r²SCAN": -0.29, "PBEsol": -0.25, "RPBE": -0.23}], "agreement": {"margin": 0.05, "PBEsol against r²SCAN": {"on_each_member's_sign": {"agree": 13, "disagree": 0, "too_close_to_tell": 1}, "on_each_pair's_order": {"agree": 85, "disagree": 2, "too_close_to_tell": 4}, "mean_difference": 0.101, "mean_absolute_difference_as_percent_of_the_mean_size": 9.7, "mean_absolute_difference_in_changes_between_members_as_percent_of_their_mean_size": 15.0}, "RPBE against r²SCAN": {"on_each_member's_sign": {"agree": 13, "disagree": 0, "too_close_to_tell": 1}, "on_each_pair's_order": {"agree": 83, "disagree": 2, "too_close_to_tell": 6}, "mean_difference": 0.128, "mean_absolute_difference_as_percent_of_the_mean_size": 10.6, "mean_absolute_difference_in_changes_between_members_as_percent_of_their_mean_size": 13.3}}}, {"quantity": "change in the ideal work of separation, in eV for each guest, when the boundary is parted into two free faces, with the guest in its lowest form on or just under either face", "methods_and_checks": [{"for": ["Mg in place of W", "Al in place of W", "Si in place of W", "P in place of W", "S in place of W", "Cl in place of W", "Ti in place of W", "Ni in place of W", "Cu in place of W", "Mo in place of W", "Ru in place of W", "Sn in place of W", "Ta in place of W"], "about": "r²SCAN relaxations, from a learned potential's search, with the other methods as single points on those structures, scaled to their own lattices. They're at 0 K, with one guest in a small periodic cell. A guest is kept to its named sort of site, in the bulk too, though it may prefer another. In our tests on 6 cases in conducting compounds, twice the area moved the lowest segregation energy by 0.03 eV on average (3% of the mean size, and at most 0.05 eV), and the change in the work of separation by 0.02 eV on average (2% of the mean size, and at most 0.03 eV). Harder searches on other potentials found a form over 0.05 eV lower, in the bulk or at the boundary, in 1 of 20 random cases, and on the faces in 1 of 20. The wider cells were of NiAl, RuAl and TiN, the searches were in those, ZrN and TaN, and neither had a silicide or an antisite. Too few measurements could be compared to pass or fail our changes to cohesion in conducting compounds. r²SCAN had the right sign for 0 of 2 guests that mechanical tests find to strengthen NiAl's boundaries, or for 2 of 2 with the guest left where the cut finds it. No other compound was checked."}, {"for": ["Co in place of W"], "about": "r²SCAN relaxations, from a learned potential's search, with the other methods as single points on those structures, scaled to their own lattices. They're at 0 K, with one guest in a small periodic cell. A guest is kept to its named sort of site, in the bulk too, though it may prefer another. In our tests on 6 cases in conducting compounds, twice the area moved the lowest segregation energy by 0.03 eV on average (3% of the mean size, and at most 0.05 eV), and the change in the work of separation by 0.02 eV on average (2% of the mean size, and at most 0.03 eV). Harder searches on other potentials found a form over 0.05 eV lower, in the bulk or at the boundary, in 1 of 20 random cases, and on the faces in 1 of 20. The wider cells were of NiAl, RuAl and TiN, the searches were in those, ZrN and TaN, and neither had a silicide or an antisite. Too few measurements could be compared to pass or fail our changes to cohesion in conducting compounds. r²SCAN had the right sign for 0 of 2 guests that mechanical tests find to strengthen NiAl's boundaries, or for 2 of 2 with the guest left where the cut finds it. No other compound was checked."}], "members": [{"member": "Mg in place of W", "r²SCAN": -2.04, "PBEsol": -2.12, "RPBE": -1.88}, {"member": "Al in place of W", "r²SCAN": -2.02, "PBEsol": -2.01, "RPBE": -1.8}, {"member": "Si in place of W", "r²SCAN": -2.46, "PBEsol": -2.33, "RPBE": -2.13}, {"member": "P in place of W", "r²SCAN": -3.19, "PBEsol": -2.91, "RPBE": -2.96}, {"member": "S in place of W", "r²SCAN": -3.74, "PBEsol": -3.49, "RPBE": -3.55}, {"member": "Cl in place of W", "note": "A form that counts at the boundary moves three or more of the host's atoms by over 0.6 Å in this narrow cell, so its energy may depend on the coverage. ", "r²SCAN": -5.17, "PBEsol": -4.89, "RPBE": -5.04}, {"member": "Ti in place of W", "r²SCAN": -0.16, "PBEsol": -0.17, "RPBE": -0.15}, {"member": "Co in place of W", "r²SCAN": -1.6, "PBEsol": -1.53, "RPBE": -1.37}, {"member": "Ni in place of W", "r²SCAN": -1.83, "PBEsol": -1.78, "RPBE": -1.57}, {"member": "Cu in place of W", "r²SCAN": -1.86, "PBEsol": -1.82, "RPBE": -1.61}, {"member": "Mo in place of W", "r²SCAN": -0.13, "PBEsol": -0.12, "RPBE": -0.12}, {"member": "Ru in place of W", "r²SCAN": -1.18, "PBEsol": -1.14, "RPBE": -1.05}, {"member": "Sn in place of W", "r²SCAN": -3.66, "PBEsol": -3.57, "RPBE": -3.46}, {"member": "Ta in place of W", "r²SCAN": 0.25, "PBEsol": 0.22, "RPBE": 0.22}], "agreement": {"margin": 0.05, "PBEsol against r²SCAN": {"on_each_member's_sign": {"agree": 14, "disagree": 0}, "on_each_pair's_order": {"agree": 87, "disagree": 1, "too_close_to_tell": 3}, "mean_difference": 0.0807, "mean_absolute_difference_as_percent_of_the_mean_size": 4.7, "mean_absolute_difference_in_changes_between_members_as_percent_of_their_mean_size": 7.3}, "RPBE against r²SCAN": {"on_each_member's_sign": {"agree": 14, "disagree": 0}, "on_each_pair's_order": {"agree": 88, "disagree": 0, "too_close_to_tell": 3}, "mean_difference": 0.166, "mean_absolute_difference_as_percent_of_the_mean_size": 8.1, "mean_absolute_difference_in_changes_between_members_as_percent_of_their_mean_size": 6.8}}}]}